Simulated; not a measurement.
{"material": "amorphous SiO₂/largely crystalline HfO₂ with an oxide layer of Sm, at 10.9×10¹⁴ cations/cm²", "family": "thinner and thicker dipole layers between amorphous silica and largely crystalline hafnia", "design": {"dopant": "Sm", "codopant": null, "share": 50, "cations": 12}, "added_cations_1e14_per_cm2": {"Sm": 10.88}, "method": "Learned potentials made this structure. NEP89 quenched the two films, and PET-MAD relaxed them, and then, with every mass set to 25 u, melted the middle of the stack at 5000 K, held it at 3200 K for 4.5 ps, cooled it to 1400 K in 9 ps and then to 100 K, and relaxed it. r²SCAN in our DFT code at 500 eV (PAW, Γ point, dipole correction) then relaxed it for up to 12 steps, towards 0.12 eV/Å. Atoms tagged 0 stayed where the potentials put them, and those tagged 2 moved as one body. The undoped stacks' and crystalline oxides' values were calculated beforehand in our DFT code, with the same PAW files. A threshold shift is the vacuum step of a blank, which is the same stack with a layer of HfO₂, less this stack's. The learned potential is poor for open 4f shells, so it melted Y in place of Sm, and only the DFT relaxation tells the two apart. There Sm is trivalent, with its 4f electrons held in the core, so their levels are left out of the gap. The blank's layer has as many cations as this one. What HSE06 adds to the blank is taken from a blank with eight. No cell was tested for whether bonds still join the silica to the hafnia.", "check_against_measurements": "At this dose the method failed its check. With La, Al and Y, mean shifts from the blank were 0.37 V off, where predicting no shift gives 0.29, though the three came out in the measured order. From the stack with no layer, which wasn't the check's zero, they were 0.20 V off. The measured values were interpolated or scaled from other doses, and the other elements and quantities are unchecked at this one. No measured shift was compared for Sm.", "limits": "There is no silicon channel, gate metal or fixed charge, and the layer was put at the interface by hand. The potentials have no explicit long-range electrostatics. PET-MAD's energies favour large dipoles more than r²SCAN's do, so it probably exaggerates differences between layers. The slab's free faces can set its gap. The melt's height is fixed by an assumed volume for each oxide, which the added thickness mostly repeats.", "note": "This is one small glass. Its step scatters from glass to glass by 0.6 to 1.2 V, depending on the layer, so only the mean of many is a prediction. A state's shares are as our DFT code divides it among the atoms, and another division would give other shares.", "caution": "Some of these results are doubtful; see the notes after them.", "zero_of_the_shifts": "The blank only adds HfO₂ to HfO₂, which should shift nothing, yet its vacuum step lies 0.41 ± 0.05 V from that of the stack with no layer, for an unknown cause. So the zero of these shifts is unsure by about that much, and those from the blank were mostly more negative than the measured ones.", "threshold_shift_of_all_cells_V": {"mean": -0.687, "standard_error": 0.083, "cells": 125, "mean_from_the_stack_with_no_layer": -0.275}, "r2SCAN": {"vacuum_step_hafnia_less_silica_eV": -0.885, "slab_gap_eV": 4.039, "highest_filled_state_shares": {"O": 0.95, "Si": 0.0, "Hf": 0.05, "Sm": 0.01}, "lowest_empty_state_shares": {"O": 0.4, "Si": 0.0, "Hf": 0.59, "Sm": 0.01}, "threshold_shift_V": -0.163, "largest_force_left_eV_per_angstrom": 0.284, "dopants": {"Sm": {"effective_coordination_number": 5.66, "oxygen_bond_angstrom": 2.349, "share_of_its_oxygens_on_Si": 0.45, "share_of_its_oxygens_on_Hf": 0.52}}, "Si_O_Si_bridges": 40, "oxygens_on_one_Si": 16, "O_O_bonds": 0}, "structure_from_the_learned_potentials": {"cell_angstrom": [10.5, 10.5, 31.0], "elements": "O O Si O O Si O O O O Si Si O Si O O Si Si Si O Si O O O Si Si O O O O Si Si O O O O Si O O O O O Si O Si Si O Si O O O O Si O O O O O O O O Si O Si Si Si O O Si O O O O O Hf O O O O O O Hf Hf Hf Hf O Hf Hf O O O O O O O Hf O Hf O O O O O O Hf O Hf Hf O O Hf O Hf O O O O O Hf Hf Hf O O Hf O O O Hf O O O Hf Hf O O Hf O O O O Hf Hf O O Sm Sm O O Sm O O O O Sm O Sm Sm O Sm O O O O Sm O Sm O O O Sm O O Sm Sm", "tags": "100111001101111001110010100101000110100000010100001100010110011111110101211221212111122111112222212112211222112221221111111122221112212212112222111111111111111111111111111111", "positions_angstrom": [[9.718, 6.617, 12.592], [4.109, 6.675, 7.558], [1.584, 4.051, 8.081], [7.622, 8.198, 12.292], [7.583, 5.867, 11.077], [1.757, 3.654, 11.287], [2.352, 7.379, 5.804], [8.678, 5.124, 7.698], [3.367, 3.715, 11.692], [8.236, 3.763, 9.66], [1.629, 8.667, 6.525], [8.112, 6.67, 12.388], [5.035, 7.753, 18.198], [2.071, 8.976, 9.617], [6.536, 0.029, 12.246], [1.655, 8.47, 8.151], [7.398, 9.168, 8.614], [3.476, 7.399, 17.853], [7.875, 9.704, 11.731], [7.337, 3.508, 14.431], [3.836, 0.393, 6.383], [2.869, 3.189, 7.613], [5.847, 5.306, 15.77], [0.127, 3.354, 7.917], [6.483, 4.866, 14.367], [7.943, 5.652, 6.334], [7.91, 9.407, 5.514], [3.739, 9.013, 9.637], [6.96, 10.434, 7.694], [2.096, 0.213, 9.748], [5.672, 6.67, 7.978], [6.789, 10.482, 6.073], [5.194, 10.15, 5.833], [1.22, 8.586, 10.871], [3.772, 10.311, 12.694], [5.534, 3.272, 6.739], [2.307, 2.21, 15.908], [0.074, 8.82, 6.037], [6.182, 8.06, 8.673], [6.534, 6.389, 6.646], [7.602, 4.289, 5.462], [2.514, 9.981, 6.131], [3.943, 3.288, 6.383], [4.716, 0.916, 10.489], [9.007, 8.393, 6.24], [5.012, 0.587, 12.062], [3.984, 0.674, 7.988], [2.973, 6.073, 6.552], [8.116, 2.613, 7.365], [3.692, 1.853, 5.629], [1.142, 2.218, 11.597], [1.697, 4.179, 9.726], [9.042, 3.619, 8.212], [3.614, 4.779, 5.729], [7.008, 1.477, 5.429], [5.137, 4.629, 13.382], [8.846, 6.849, 5.687], [1.053, 4.758, 12.285], [9.971, 4.989, 14.541], [8.65, 8.45, 7.838], [5.913, 5.393, 8.946], [3.735, 0.154, 9.469], [9.266, 10.247, 12.366], [0.366, 5.731, 13.382], [4.879, 3.553, 12.158], [6.948, 4.729, 10.094], [7.32, 6.136, 13.74], [5.969, 3.793, 10.998], [7.038, 2.917, 6.198], [7.825, 9.665, 10.092], [1.665, 5.462, 7.303], [5.156, 2.068, 12.843], [0.396, 6.006, 25.565], [9.415, 2.167, 21.824], [5.325, 4.099, 20.775], [8.036, 7.748, 23.556], [5.315, 0.752, 23.751], [0.329, 4.108, 20.648], [8.08, 2.496, 25.511], [3.896, 9.495, 21.907], [0.39, 2.506, 25.57], [0.562, 6.733, 19.414], [2.913, 7.836, 21.418], [2.184, 4.488, 21.463], [7.481, 3.896, 17.488], [0.388, 9.509, 25.571], [6.788, 4.247, 25.138], [8.184, 7.67, 21.488], [7.779, 0.298, 19.473], [7.195, 8.858, 17.747], [4.827, 2.413, 19.615], [7.034, 5.595, 20.938], [8.036, 4.245, 23.553], [8.08, 9.492, 25.517], [5.315, 4.252, 23.748], [1.538, 7.758, 25.142], [0.065, 0.754, 23.754], [3.967, 1.038, 20.888], [2.786, 7.763, 23.555], [4.148, 2.818, 21.975], [0.016, 10.396, 16.614], [8.036, 0.744, 23.558], [5.315, 7.755, 23.75], [2.645, 7.453, 19.299], [5.981, 9.708, 19.22], [0.063, 7.757, 23.755], [4.2, 2.503, 24.037], [6.786, 7.748, 25.141], [6.104, 2.56, 16.906], [8.065, 5.868, 17.165], [1.536, 0.757, 25.145], [8.085, 5.992, 25.511], [9.451, 2.501, 24.04], [6.946, 2.909, 21.362], [5.639, 2.5, 25.565], [2.831, 9.508, 25.516], [4.009, 10.371, 19.13], [2.001, 1.583, 20.918], [8.652, 4.191, 21.254], [0.508, 0.378, 21.247], [9.834, 9.912, 14.828], [9.22, 3.121, 16.854], [5.876, 0.28, 21.088], [7.674, 0.988, 21.38], [2.786, 4.255, 23.552], [2.836, 6.007, 25.506], [2.834, 2.51, 25.514], [9.453, 6.001, 24.039], [8.496, 3.758, 19.278], [9.122, 7.463, 19.726], [4.004, 5.927, 21.867], [9.449, 9.504, 24.042], [6.785, 0.747, 25.142], [9.054, 9.626, 21.827], [5.642, 6.001, 25.562], [4.203, 6.004, 24.034], [9.304, 6.025, 21.98], [0.065, 4.252, 23.754], [3.356, 5.918, 17.183], [1.312, 9.106, 21.11], [1.541, 4.254, 25.14], [4.199, 9.504, 24.041], [5.638, 9.5, 25.569], [2.786, 0.761, 23.559], [0.114, 3.137, 18.637], [9.245, 9.554, 18.217], [0.115, 0.536, 19.322], [5.606, 9.935, 15.276], [10.039, 6.452, 16.31], [0.408, 5.307, 18.094], [8.912, 8.257, 15.432], [2.896, 8.581, 16.884], [4.516, 7.502, 14.73], [6.872, 6.658, 18.867], [1.472, 6.465, 14.328], [6.326, 1.436, 15.044], [3.401, 9.381, 14.707], [3.387, 3.411, 15.675], [4.119, 3.641, 17.853], [1.973, 2.348, 17.567], [0.316, 7.99, 17.886], [1.052, 2.293, 14.941], [6.554, 8.249, 20.467], [3.521, 5.647, 14.985], [2.996, 0.727, 15.953], [6.465, 8.008, 15.655], [3.267, 4.401, 19.869], [1.444, 6.352, 21.311], [8.451, 0.894, 14.837], [2.026, 10.382, 17.828], [5.883, 4.684, 18.763], [1.121, 9.768, 13.962], [9.53, 2.861, 14.754], [1.018, 0.043, 11.916]]}, "structure_after_r2SCAN": {"cell_angstrom": [10.5, 10.5, 31.0], "elements": "O O Si O O Si O O O O Si Si O Si O O Si Si Si O Si O O O Si Si O O O O Si Si O O O O Si O O O O O Si O Si Si O Si O O O O Si O O O O O O O O Si O Si Si Si O O Si O O O O O Hf O O O O O O Hf Hf Hf Hf O Hf Hf O O O O O O O Hf O Hf O O O O O O Hf O Hf Hf O O Hf O Hf O O O O O Hf Hf Hf O O Hf O O O Hf O O O Hf Hf O O Hf O O O O Hf Hf O O Sm Sm O O Sm O O O O Sm O Sm Sm O Sm O O O O Sm O Sm O O O Sm O O Sm Sm", "tags": "100111001101111001110010100101000110100000010100001100010110011111110101211221212111122111112222212112211222112221221111111122221112212212112222111111111111111111111111111111", "positions_angstrom": [[9.589, 6.415, 12.456], [4.109, 6.675, 7.558], [1.584, 4.051, 8.081], [7.601, 8.106, 12.311], [7.401, 5.77, 11.094], [1.718, 3.71, 11.198], [2.352, 7.379, 5.804], [8.678, 5.124, 7.698], [3.32, 3.508, 11.529], [8.246, 3.757, 9.654], [1.629, 8.667, 6.525], [7.984, 6.546, 12.373], [4.756, 7.239, 17.551], [2.023, 8.974, 9.628], [6.332, -0.193, 12.198], [1.655, 8.47, 8.151], [7.398, 9.168, 8.614], [3.162, 7.03, 17.476], [7.748, 9.624, 11.728], [7.243, 3.327, 14.228], [3.836, 0.393, 6.383], [2.869, 3.189, 7.613], [5.653, 4.93, 15.629], [0.127, 3.354, 7.917], [6.362, 4.657, 14.22], [7.943, 5.652, 6.334], [7.91, 9.407, 5.514], [3.693, 8.977, 9.644], [6.96, 10.434, 7.694], [2.071, 0.213, 9.692], [5.672, 6.67, 7.978], [6.789, 10.482, 6.073], [5.194, 10.15, 5.833], [1.153, 8.614, 10.868], [3.511, 10.315, 12.479], [5.534, 3.272, 6.739], [2.178, 1.875, 15.487], [0.074, 8.82, 6.037], [6.182, 8.06, 8.673], [6.534, 6.389, 6.646], [7.602, 4.289, 5.462], [2.514, 9.981, 6.131], [3.943, 3.288, 6.383], [4.73, 0.861, 10.391], [9.007, 8.393, 6.24], [4.87, 0.469, 11.959], [3.984, 0.674, 7.988], [2.973, 6.073, 6.552], [8.116, 2.613, 7.365], [3.692, 1.853, 5.629], [0.874, 2.398, 11.402], [1.697, 4.318, 9.686], [9.042, 3.619, 8.212], [3.614, 4.779, 5.729], [7.008, 1.477, 5.429], [5.108, 4.507, 13.125], [8.846, 6.849, 5.687], [1.31, 4.88, 12.299], [10.013, 4.748, 14.384], [8.65, 8.45, 7.838], [5.913, 5.393, 8.946], [3.701, 0.104, 9.431], [9.084, 10.267, 12.37], [0.278, 5.672, 13.29], [4.842, 3.388, 11.97], [6.898, 4.644, 10.048], [7.223, 5.993, 13.73], [5.915, 3.59, 10.796], [7.038, 2.917, 6.198], [7.8, 9.628, 10.099], [1.665, 5.462, 7.303], [5.08, 1.938, 12.706], [0.056, 5.993, 25.315], [9.078, 2.164, 21.613], [5.042, 4.01, 20.498], [7.697, 7.734, 23.307], [4.976, 0.738, 23.502], [0.097, 3.977, 20.604], [7.741, 2.482, 25.261], [3.519, 9.455, 21.661], [0.051, 2.493, 25.32], [0.226, 6.988, 19.376], [2.743, 7.716, 21.1], [1.938, 4.44, 21.216], [7.29, 3.803, 17.277], [0.049, 9.495, 25.322], [6.449, 4.233, 24.888], [7.763, 7.611, 21.247], [7.458, 0.363, 19.258], [6.726, 8.853, 17.572], [4.573, 2.254, 19.414], [6.734, 5.596, 20.752], [7.697, 4.231, 23.303], [7.741, 9.479, 25.267], [4.976, 4.238, 23.498], [1.199, 7.744, 24.893], [-0.274, 0.741, 23.504], [3.642, 0.957, 20.695], [2.446, 7.75, 23.306], [3.76, 2.792, 21.716], [-0.208, 10.475, 16.238], [7.696, 0.73, 23.308], [4.976, 7.742, 23.5], [2.526, 7.273, 19.005], [5.717, 9.799, 19.072], [-0.276, 7.743, 23.506], [3.861, 2.489, 23.788], [6.447, 7.734, 24.891], [6.0, 2.337, 16.833], [7.847, 5.77, 16.883], [1.197, 0.743, 24.896], [7.746, 5.978, 25.262], [9.112, 2.488, 23.79], [6.648, 2.9, 21.119], [5.3, 2.487, 25.315], [2.492, 9.495, 25.266], [3.743, 10.249, 18.94], [1.677, 1.353, 20.556], [8.395, 4.165, 21.038], [0.169, 0.176, 20.896], [9.568, 9.723, 14.567], [9.082, 3.077, 16.708], [5.587, 0.247, 20.968], [7.381, 0.993, 21.169], [2.447, 4.241, 23.302], [2.497, 5.993, 25.257], [2.494, 2.496, 25.264], [9.114, 5.987, 23.789], [8.288, 3.786, 19.084], [8.74, 7.573, 19.487], [3.75, 5.906, 21.602], [9.11, 9.49, 23.793], [6.446, 0.733, 24.893], [8.758, 9.594, 21.592], [5.303, 5.987, 25.312], [3.864, 5.99, 23.784], [9.021, 6.048, 21.699], [-0.274, 4.238, 23.504], [2.86, 5.558, 16.81], [0.975, 8.898, 20.552], [1.202, 4.241, 24.891], [3.86, 9.491, 23.791], [5.299, 9.486, 25.319], [2.447, 0.747, 23.309], [0.022, 3.089, 18.503], [8.845, 9.615, 17.782], [-0.292, 0.536, 19.061], [5.27, 9.63, 14.971], [9.976, 6.353, 16.193], [0.106, 5.447, 18.171], [8.732, 8.182, 15.444], [2.559, 8.228, 16.553], [4.308, 7.084, 14.348], [6.599, 6.586, 18.608], [1.215, 6.58, 14.254], [5.96, 1.21, 14.923], [3.076, 8.966, 14.393], [3.386, 2.963, 15.224], [3.909, 3.416, 17.521], [1.694, 2.254, 17.058], [0.151, 8.186, 17.777], [1.058, 1.927, 14.334], [6.123, 8.214, 20.231], [3.188, 5.278, 14.551], [2.804, 0.395, 15.719], [6.168, 7.712, 15.486], [2.98, 4.269, 19.591], [1.218, 6.327, 21.098], [8.109, 0.643, 14.786], [1.732, 10.074, 17.608], [5.667, 4.508, 18.556], [0.87, 9.506, 13.783], [9.422, 2.553, 14.628], [0.99, 0.195, 11.919]]}, "notes_on_the_results": {"known_limit": "Where our DFT code holds a lanthanide's 4f shell in the core, it uses pslibrary's PAW files with an added f projector. That projector was set by agreement with VASP, so a repeat in VASP isn't wholly independent. "}, "run_times": ["melt and quench of 2 cells with the learned potential PET-MAD, 64 runs (174 atoms): 2,109 to 6,602 s each on 4 vCPUs (AMD EPYC, Intel Xeon).", "r²SCAN relaxation in our DFT code, 126 runs (174 atoms): 210 to 1,578 s each on 16 vCPUs (AMD EPYC, Intel Xeon).", "HSE06 single point in our DFT code, 4 runs (174 atoms): 785 to 1,140 s each on 16 vCPUs (AMD EPYC, Intel Xeon)."]}